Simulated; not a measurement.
{"formula": "YAlS3", "space_group": "Pnma", "property": "surface energy and band edges", "of": {"face": "(1 2 1)", "termination": "S (out of 3 S), with 2 S (out of 3 S) at 0.68 Å and S at 0.80 Å beneath it as cut"}, "method": {"name": "r²SCAN on a slab, with HSE06 for the band edges that are marked so", "program": "dft", "known_error": "In our tests on ten faces, ionisation energies were on average 0.4 eV off in HSE06 and 0.8 in r²SCAN, and up to 1.1 and 1.7 too low (MgO), and seven faces' affinities 0.3 and 0.4 eV off on average, and up to 0.9 and 1.2; the surface energy is untested."}, "notes": ["The cut isn't flat, but goes round some atoms.", "The cut breaks 10.1 Y–S (2.72 to 3.16 Å) and 6.7 Al–S (2.40 to 2.49 Å) bonds per nm², for the two new faces together.", "The slab is bare and stoichiometric. A learned potential (PET-OMat) chose its cut and starting positions, from which r²SCAN relaxed it, with its middle held. A reconstruction may have been missed.", "The remaining notes are on the crystal's structure and ground state.", "The gap in r²SCAN is typically 20 to 30% too narrow, by our tests."], "caution": "Some of these results are doubtful; see the notes after them.", "values": {"surface_energy_J_per_m2": 0.62, "ionisation_energy_eV": 6.22, "electron_affinity_eV": 3.53, "ionisation_energy_hse06_eV": 6.57, "electron_affinity_hse06_eV": 3.38, "gap_at_face_eV": 2.69, "tensile_surface_stress_averaged_over_directions_N_per_m": 0.8, "outer_atoms_move_out_from_slab_middle_A": {"S": 0.21}}, "structure": {"cell": {"a": 6.794, "b": 9.048, "c": 6.255}, "sites": [["Y", "4c", 0.1012, 0.25, 0.4641], ["Al", "4a", 0, 0, 0], ["S", "4c", 0.4713, 0.25, 0.6239], ["S", "8d", 0.1841, 0.5578, 0.6836]], "relaxed_in": "r²SCAN", "starting_structure": "a calculated one from the Alexandria database", "slab": {"atoms": 120, "thickness_A": 19.4, "surface_cell": {"a": 9.23, "b": 12.93, "gamma": 93.4}}}, "ground_state": {"method": "r²SCAN", "program": "dft", "energy_above_hull_meV_per_atom": 46, "magnetic_order": "none"}, "notes_on_the_results": {"notes": ["Relaxing moves Al atoms by up to 1.7 Å, so the values are of a face that has rearranged, and may no longer end as it was cut.", "The surface energy isn't converged with thickness: a thinner slab gives 0.68 J/m².", "The surface stress isn't converged with thickness: a thinner slab gives 1.2 N/m.", "Another cut of this face gives 0.57 J/m².", "The remaining notes are on the crystal's structure and ground state.", "Another structure of this formula, one from Alexandria in space group Ama2, lies 8 meV per atom below the crystal."]}, "run_times": {"this_property": ["The learned potential PET-OMat, first guess at the structure, which DFT may not use (20 atoms): 13 s on 4 vCPUs (Intel Xeon).", "The learned potential PET-OMat, screening and relaxations of candidate slabs, 3 runs (at most 128 atoms): from 82 s (1 face) to 7.6 min (14 faces) on 16 vCPUs (Intel Xeon), summing to 11 min.", "r²SCAN relaxation in a fixed cell, 8 runs (cell with vacuum): from 11 s (40 atoms, 6 k-points, 5 steps) to 4.9 min (120 atoms, 4 k-points, 13 steps) on 16 vCPUs, summing to 13 min.", "r²SCAN single point, 10 runs (cell with vacuum): from 10 s (40 atoms, 12 k-points) to 80 s (120 atoms, 6 k-points) on 16 vCPUs, summing to 6.9 min.", "r²SCAN single point, 5 runs: from 14 s (20 atoms, 36 k-points) to 36 s (40 atoms, 4 k-points, cell with vacuum) on 4 vCPUs, summing to 1.8 min.", "r²SCAN single point with band energies, 4 runs (cell with vacuum): from 71 s (60 atoms, 12 k-points, bands at 14 k-points) to 4.5 min (120 atoms, 6 k-points, bands at 14 k-points) on 16 vCPUs (Intel Xeon), summing to 11 min.", "r²SCAN single point with band energies, 2 runs (20 atoms, bands at 1 k-point): 16 s (36 k-points) and 17 s (24 k-points) on 4 vCPUs (Intel Xeon).", "HSE06 single point with band energies (20 atoms, 36 k-points, bands at 4 k-points): 42 s on 16 vCPUs (Intel Xeon).", "HSE06 single point, 4 runs (cell with vacuum): from 45 s (40 atoms, 4 k-points) to 2.1 min (80 atoms, 2 k-points) on 16 vCPUs (Intel Xeon), summing to 5.6 min.", "Together these used 13 vCPU-hours.", "These runs were for 4 cuts of its faces together."]}}